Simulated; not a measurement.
{"formula": "Ba(SCN)Cl·H2O", "space_group": "Pnma", "property": "phonon spectrum", "method": {"name": "harmonic phonons by finite displacements in r²SCAN+rVV10", "program": "The DFT code for the forces and phonopy 4.13 for the interpolation, with our own scripts for the force constants and sums", "known_error": "In our tests of r²SCAN on insulators without moments, the highest optical frequency at Γ, without any longitudinal shift, was typically 1.3% from the measured one (91 crystals) and the entropy at 298 K 1.2% (62), with nine in ten within about 6 and 4%, but one soft polar mode was 30% too low."}, "notes": ["The force constants are from frozen waves at 12 distinct wavevectors, on a superlattice that is at least 11 Å across.", "The LO–TO splitting is from Born charges and ε∞ found by perturbation theory with r²SCAN.", "The optical frequencies at Γ are without the shift of the longitudinal modes.", "The sums over the modes are given whether or not the crystal survives to each temperature, and leave out anharmonicity and thermal expansion.", "An instability between the calculated wavevectors could be missed, as could a weak one to a uniform strain.", "The Debye temperature is that of a Debye spectrum with the same mean frequency, and can lie far from the usual one, which rests on the sound waves.", "The dispersion's lines are in the reciprocal axes of the conventional cell, and run from Γ up to the wave that doubles the primitive cell. A point with * is interpolated, which is least sure for the lowest branches, and can make a real mode imaginary. At ζ = 0 the longitudinal modes have their shift for that direction. Only the lowest and the highest modes are listed, and … stands for the rest.", "Wavevectors q are in the reciprocal axes of the conventional cell.", "The remaining notes are on the crystal's structure and ground state.", "The gap in r²SCAN+rVV10 is typically 20 to 30% too narrow, by our tests."], "caution": "Some of these results are doubtful; see the notes after them.", "values": {"has_imaginary_modes": false, "highest_frequency_cm-1": 3661, "optical_frequencies_at_gamma_cm-1": [26, 35, 40, 44, 48, 54, 63, 64, 69, 72, 90, 93, 93, 100, 102, 102, 103, 104, 108, 109, 110, 115, 120, 126, 134, 134, 135, 143, 144, 145, 146, 146, 147, 148, 148, 155, 155, 157, 157, 163, 165, 179, 181, 183, 191, 203, 203, 210, 210, 260, 262, 271, 273, 290, 292, 402, 403, 410, 411, 411, 412, 441, 441, 471, 475, 481, 481, 491, 491, 518, 519, 612, 625, 795, 796, 796, 797, 1628, 1629, 1638, 1643, 2119, 2119, 2124, 2127, 3599, 3600, 3604, 3617, 3639, 3639, 3640, 3640], "highest_longitudinal_frequency_at_gamma_cm-1": 3656, "frequencies_at_zone_boundary_cm-1": {"q = (0, 0, 1/2)": [16, 16, 20, 20, 27, 27, 48, 48, 57, 57, 67, 67, 83, 83, 93, 93, 101, 101, 102, 102, 107, 107, 110, 110, 121, 121, 134, 134, 139, 139, 143, 143, 145, 145, 147, 147, 151, 151, 154, 154, 161, 161, 164, 164, 182, 182, 191, 191, 203, 203, 210, 210, 263, 263, 272, 272, 290, 290, 402, 402, 410, 410, 412, 412, 440, 440, 475, 475, 481, 481, 491, 491, 518, 518, 626, 626, 796, 796, 797, 797, 1628, 1628, 1643, 1643, 2119, 2119, 2127, 2127, 3600, 3600, 3617, 3617, 3639, 3639, 3640, 3640], "q = (0, 1/2, 1/2)": [40, 40, 57, 57, 64, 64, 64, 64, 67, 67, 85, 85, 86, 86, 88, 88, 94, 94, 102, 102, 103, 103, 113, 113, 119, 119, 119, 119, 124, 124, 130, 130, 145, 145, 149, 149, 155, 155, 157, 157, 162, 162, 165, 165, 188, 188, 191, 191, 206, 206, 216, 216, 259, 259, 268, 268, 318, 318, 393, 393, 437, 437, 441, 441, 459, 459, 481, 481, 483, 483, 495, 495, 528, 528, 580, 580, 796, 796, 796, 796, 1618, 1618, 1620, 1620, 2115, 2115, 2119, 2119, 3587, 3587, 3597, 3597, 3655, 3655, 3661, 3661], "q = (0, 1/2, 0)": [41, 41, 57, 57, 64, 64, 64, 64, 67, 67, 85, 85, 86, 86, 88, 88, 93, 93, 100, 100, 107, 107, 113, 113, 117, 117, 118, 118, 125, 125, 130, 130, 145, 145, 149, 149, 155, 155, 157, 157, 162, 162, 165, 165, 188, 188, 190, 190, 206, 206, 216, 216, 259, 259, 268, 268, 318, 318, 392, 392, 438, 438, 441, 441, 459, 459, 481, 481, 483, 483, 495, 495, 528, 528, 579, 579, 796, 796, 796, 796, 1618, 1618, 1620, 1620, 2115, 2115, 2119, 2119, 3587, 3587, 3597, 3597, 3655, 3655, 3661, 3661], "q = (1/2, 0, 0)": [46, 46, 47, 47, 52, 52, 52, 52, 87, 87, 93, 93, 94, 94, 96, 96, 98, 98, 103, 103, 117, 117, 121, 121, 130, 130, 135, 135, 137, 137, 143, 143, 145, 145, 150, 150, 158, 158, 158, 158, 162, 162, 168, 168, 179, 179, 184, 184, 203, 203, 203, 203, 264, 264, 264, 264, 373, 373, 375, 375, 418, 418, 420, 420, 466, 466, 467, 467, 499, 499, 500, 500, 540, 540, 540, 540, 793, 793, 793, 793, 1630, 1630, 1630, 1630, 2137, 2137, 2138, 2138, 3599, 3599, 3599, 3599, 3640, 3640, 3640, 3640], "q = (1/2, 0, 1/2)": [46, 46, 49, 49, 50, 50, 52, 52, 87, 87, 93, 93, 95, 95, 97, 97, 97, 97, 102, 102, 119, 119, 120, 120, 130, 130, 136, 136, 137, 137, 143, 143, 145, 145, 150, 150, 158, 158, 159, 159, 161, 161, 168, 168, 179, 179, 184, 184, 203, 203, 203, 203, 264, 264, 264, 264, 373, 373, 373, 373, 418, 418, 419, 419, 466, 466, 468, 468, 499, 499, 500, 500, 540, 540, 540, 540, 793, 793, 793, 793, 1630, 1630, 1630, 1630, 2137, 2137, 2138, 2138, 3599, 3599, 3599, 3599, 3639, 3639, 3639, 3639], "q = (1/2, 1/2, 0)": [62, 62, 62, 62, 74, 74, 74, 74, 89, 89, 89, 89, 96, 96, 96, 96, 107, 107, 107, 107, 112, 112, 112, 112, 122, 122, 122, 122, 129, 129, 129, 129, 140, 140, 140, 140, 151, 151, 151, 151, 172, 172, 172, 172, 194, 194, 194, 194, 209, 209, 209, 209, 261, 261, 261, 261, 398, 398, 398, 398, 446, 446, 446, 446, 471, 471, 471, 471, 490, 490, 490, 490, 527, 527, 527, 527, 792, 792, 792, 792, 1619, 1619, 1619, 1619, 2121, 2121, 2121, 2121, 3591, 3591, 3591, 3591, 3656, 3656, 3656, 3656], "q = (1/2, 1/2, 1/2)": [62, 62, 62, 62, 74, 74, 74, 74, 89, 89, 89, 89, 96, 96, 96, 96, 107, 107, 107, 107, 112, 112, 112, 112, 122, 122, 122, 122, 129, 129, 129, 129, 140, 140, 140, 140, 150, 150, 150, 150, 172, 172, 172, 172, 194, 194, 194, 194, 209, 209, 209, 209, 261, 261, 261, 261, 398, 398, 398, 398, 446, 446, 446, 446, 472, 472, 472, 472, 490, 490, 490, 490, 528, 528, 528, 528, 792, 792, 792, 792, 1619, 1619, 1619, 1619, 2121, 2121, 2121, 2121, 3591, 3591, 3591, 3591, 3656, 3656, 3656, 3656]}, "dispersion_cm-1": {"(ζ, 0, 0)": {"ζ = 0": [0, 0, 0, 26, 35, 40, 45, 48, 54, 63, 64, 69, 79, 90, 93, 93, 102, "…", 3617, 3639, 3639, 3640, 3640], "ζ = 1/4*": [27, 28, 38, 40, 45, 51, 59, 60, 68, 77, 80, 82, 86, 92, 92, "…", 3605, 3639, 3639, 3640, 3640], "ζ = 1/2": [46, 46, 47, 47, 52, 52, 52, 52, 87, 87, 93, 93, 94, 94, 96, 96, 98, 98, 103, 103, 117, 117, 121, 121, 130, 130, 135, 135, 137, 137, 143, 143, "…", 2138, 2138, 3599, 3599, 3599, 3599, 3639, 3639, 3640, 3640]}, "(0, ζ, 0)": {"ζ = 0": [0, 0, 0, 26, 35, 40, 44, 48, 54, 63, 64, 69, 72, 90, 93, 97, 100, "…", 3617, 3639, 3640, 3640, 3656], "ζ = 1/4": [32, 39, 39, 41, 42, 44, 56, 63, 66, 69, 76, 79, 84, 84, 92, 93, "…", 3599, 3649, 3652, 3654, 3659], "ζ = 1/2": [41, 41, 57, 57, 64, 64, 64, 64, 67, 67, 85, 85, 86, 86, 88, 88, 93, 93, 100, 100, 107, 107, 113, 113, 117, 117, 118, 118, 125, 125, "…", 2119, 2119, 3587, 3587, 3597, 3597, 3655, 3655, 3661, 3661]}, "(0, 0, ζ)": {"ζ = 0": [0, 0, 0, 26, 35, 40, 44, 48, 54, 63, 64, 69, 72, 90, 93, 93, 100, "…", 3618, 3639, 3639, 3640, 3640], "ζ = 1/4*": [8, 10, 14, 23, 30, 38, 43, 52, 52, 61, 65, 68, 76, 88, 93, "…", 3617, 3639, 3639, 3640, 3640], "ζ = 1/2": [16, 16, 20, 20, 27, 27, 48, 48, 57, 57, 67, 67, 83, 83, 93, 93, 101, 101, 102, 102, 107, 107, 110, 110, 121, 121, 134, 134, 139, 139, "…", 2127, 2127, 3600, 3600, 3617, 3617, 3639, 3639, 3640, 3640]}}, "density_of_states": {"bin_width_cm-1": 200, "percent_of_modes": [50, 11, 18, 4, 0, 0, 0, 0, 4, 0, 4, 0, 0, 0, 0, 0, 0, 4, 5]}, "mean_frequency_cm-1": 665, "mean_frequency_by_element_cm-1": {"Ba": 89, "C": 751, "O": 347, "N": 542, "H": 1611, "S": 229, "Cl": 144}, "debye_temperature_of_the_mean_frequency_K": 1276, "widest_gap_cm-1": 1443, "branch_groups": [{"branches": 48, "range_cm-1": [0, 194], "kinetic_energy_percent": {"Cl": 24, "Ba": 24, "S": 20, "O": 14, "N": 10}}, {"branches": 4, "range_cm-1": [201, 218], "kinetic_energy_percent": {"N": 49, "O": 17, "C": 15}}, {"branches": 4, "range_cm-1": [258, 274], "kinetic_energy_percent": {"O": 77, "H": 10}}, {"branches": 20, "range_cm-1": [290, 627], "kinetic_energy_percent": {"H": 56, "C": 29}}, {"branches": 4, "range_cm-1": [792, 797], "kinetic_energy_percent": {"S": 42, "N": 38, "C": 19}}, {"branches": 4, "range_cm-1": [1618, 1643], "kinetic_energy_percent": {"H": 93}}, {"branches": 4, "range_cm-1": [2115, 2144], "kinetic_energy_percent": {"C": 61, "N": 39}}, {"branches": 4, "range_cm-1": [3587, 3618], "kinetic_energy_percent": {"H": 96}}, {"branches": 4, "range_cm-1": [3639, 3661], "kinetic_energy_percent": {"H": 93}}], "zero_point_energy_meV_per_atom": 123.7, "vibrational_free_energy_meV_per_atom": {"50 K": 123, "100 K": 120, "200 K": 106, "298 K": 84, "600 K": -17, "1000 K": -200}, "vibrational_entropy_J_per_K_mol_atoms": {"50 K": 3.1, "100 K": 8.9, "200 K": 18.2, "298 K": 24.9, "600 K": 38.3, "1000 K": 49.1}, "isochoric_heat_capacity_J_per_K_mol_atoms": {"50 K": 5.7, "100 K": 11.0, "200 K": 15.7, "298 K": 17.8, "600 K": 20.4, "1000 K": 21.9}, "isochoric_specific_heat_at_298_K_J_per_g_K": 0.574, "mean_on_site_force_constant_N_per_m": {"Ba": 83, "C": 761, "O": 564, "N": 591, "H": 275, "S": 220, "Cl": 46}, "rms_displacement_along_one_axis_at_298_K_Å": {"Ba": 0.118, "C": 0.129, "O": 0.186, "N": 0.152, "H": 0.231, "S": 0.146, "Cl": 0.131}, "rms_displacement_along_one_axis_at_0_K_Å": {"Ba": 0.042, "C": 0.068, "O": 0.086, "N": 0.077, "H": 0.167, "S": 0.066, "Cl": 0.061}, "rms_displacement_by_axis_at_298_K_Å": {"Ba": {"a": 0.114, "b": 0.112, "c": 0.126}, "C": {"a": 0.122, "b": 0.123, "c": 0.142}, "O": {"a": 0.233, "b": 0.158, "c": 0.156}, "N": {"a": 0.126, "b": 0.144, "c": 0.181}, "H": {"a": 0.268, "b": 0.204, "c": 0.218}, "S": {"a": 0.125, "b": 0.155, "c": 0.155}, "Cl": {"a": 0.122, "b": 0.135, "c": 0.135}}}, "structure": {"cell": {"a": 5.849, "b": 4.732, "c": 19.899}, "sites": [["Ba", "4c", 0.2392, 0.25, 0.0834], ["C", "4c", 0.1847, 0.25, 0.8528], ["O", "4c", 0.1654, 0.25, 0.2174], ["N", "4c", -0.0083, 0.25, 0.869], ["H", "8d", 0.1122, 0.0882, 0.2431], ["S", "4c", 0.4529, 0.25, 0.8298], ["Cl", "4c", 0.2389, 0.25, 0.4774]], "relaxed_in": "r²SCAN+rVV10", "starting_structure": "a calculated one from the Materials Project"}, "ground_state": {"method": "r²SCAN+rVV10", "program": "dft", "energy_above_hull_meV_per_atom": 105, "magnetic_order": "none"}, "notes_on_the_results": {"notes": ["The zone's boundary is listed only where a wave doubles the cell. The softest mode there has 57% of its kinetic energy on Ba, 15% on Cl and 12% on S, and moves the atoms mostly along a.", "The displacements are rough, since they rest on long waves that slide layers, chains or molecules past one another."]}, "run_times": {"this_property": ["r²SCAN+rVV10 single point, 175 runs: from 8 s (32 atoms, 32 k-points) to 97 s (128 atoms, 8 k-points) on 16 vCPUs, summing to 86 min.", "r²SCAN DFPT permittivity and Born charges with their ground state (32 atoms, 16 k-points, further k-points of its own for the field's response): 23 s on 16 vCPUs (AMD EPYC).", "phonopy, phonon spectrum and thermal properties from given force constants (32 atoms): 16 s on 4 vCPUs (Intel Xeon).", "phonopy, phonon density of states from given force constants (32 atoms): 3 s on 4 vCPUs (Intel Xeon).", "phonopy, phonon dispersion from given force constants (32 atoms): 3 s on 4 vCPUs (Intel Xeon).", "Together these used 23 vCPU-hours."]}}